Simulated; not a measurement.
{"material": "amorphous Sc₀.₈Ti₀.₂O₁.₆ on GaN", "family": "amorphous insulators on GaN and silicon carbide", "design": {"channel": "GaN", "host": "Sc", "guest": "Ti", "share": 0.2, "nitrogen": 0}, "what": "one cell of amorphous Sc₀.₈Ti₀.₂O₁.₆", "formula": "Sc32Ti8O64", "method": "Quenched from the melt with the learned potential PET-MAD, which also gave the vibrations, and relaxed with its cell in r²SCAN (our DFT code). The gap with vibrations is from one snapshot, so its difference from the gap at rest is noisy. A gap is at Γ. It passes over one filled level for every 20 anions, and up to as many empty ones that are spread over fewer than ten atoms. The optical permittivity is from r²SCAN in VASP.", "check_against_measurements": {"summary": "Barriers for holes were compared with 18 photoemission values from three groups, mostly of simple oxides on GaN. A change of insulator within one group's values was 0.63 eV off, against 1.03 eV for predicting no change, but among the metal oxides alone it was hardly better than predicting no change. Barriers for electrons failed the same check (1.6 eV off, no better than no change), and oxynitrides, the interface's own dipole and the other properties are unchecked.", "properties": {"barrier for holes": {"bar": "missed, with an error in a change of 0.63 eV, where 0.5 was allowed and predicting no change gives 1.03", "least_change_taken_as_resolved": "0.65 eV"}}, "failed": {"barrier for electrons": "an error in a change of 1.63 eV, against a bar of 0.50 and 1.60 for predicting no change"}}, "known_limit": "Against 12 measured cases on GaN and SiC, ten of this method's conduction edges were within about 0.8 eV, as often high as low. MgO's was about 3 eV too low, and that of an oxide of Al and Ti 1.5 eV too high. So a change in the barrier for electrons between insulators was no better than predicting none.", "caveats": ["By our own rule, a cell is partly crystallised if its cations' strongest Bragg peak is over half a perfect crystal's. Glassy ones have 0.15 to 0.4 of it, and some lie between.", "The hybrid's gaps of these glasses can miss those of real films by about 2 eV either way. Silica's is 9.9 eV against a measured 8.9 (Afanas'ev and Stesmans, 2000), and MgO's barriers on GaN are 2.3 eV for holes and 0.1 for electrons, against a measured 1.2 and 2.8 (Supardan and colleagues, 2019)."], "quench_ps": 13.8, "partly_crystallised": false, "density_g_cm3": 3.663, "optical_permittivity_zz": 4.325, "gap_ev": {"r2scan": 4.123, "hse06": 5.374, "dielectric_dependent_pbe0": 5.957, "dielectric_dependent_pbe0_with_vibrations": 5.556}, "cations": {"Sc": {"anions_around": 5.844, "median_bond_angstrom": 2.111}, "Ti": {"anions_around": 5.0, "median_bond_angstrom": 1.885}}, "largest_force_left_ev_angstrom": 0.033, "structure_from_learned_potential": {"lattice_angstrom": [[10.858, 0.0, 0.0], [0.0, 10.858, 0.0], [0.0, 0.0, 10.858]], "sites_fractional": [["O", 0.112, 0.5915, 0.0807], ["O", 0.3971, 0.8256, 0.6777], ["Sc", 0.683, 0.4735, 0.1881], ["O", 0.6449, 0.5176, 0.0144], ["Sc", 0.5683, 0.1552, 0.6511], ["Ti", 0.4091, 0.1471, 0.9043], ["O", 0.1096, 0.8075, 0.8996], ["O", 0.3738, 0.1862, 0.7441], ["Ti", 0.7663, 0.7498, 0.3471], ["O", 0.6395, 0.0893, 0.1789], ["O", 0.2896, 0.1878, 0.0275], ["Ti", 0.3083, 0.9536, 0.583], ["Sc", 0.0017, 0.9901, 0.31], ["O", 0.046, 0.3206, 0.0651], ["O", 0.3187, 0.4722, 0.0098], ["Sc", 0.1295, 0.4456, 0.9658], ["Sc", 0.2078, 0.4981, 0.3742], ["O", 0.9106, 0.1132, 0.1896], ["Sc", 0.3452, 0.6602, 0.5755], ["O", 0.5746, 0.1005, 0.8526], ["Sc", 0.8235, 0.6986, 0.7513], ["Ti", 0.2449, 0.2774, 0.6607], ["Sc", 0.0818, 0.5431, 0.6931], ["Sc", 0.9366, 0.1824, 0.012], ["O", 0.874, 0.8839, 0.79], ["Sc", 0.0479, 0.7538, 0.4818], ["O", 0.6803, 0.1259, 0.4342], ["O", 0.4813, 0.6917, 0.1557], ["Ti", 0.8805, 0.2758, 0.701], ["O", 0.9487, 0.8812, 0.0701], ["O", 0.9774, 0.9267, 0.5044], ["Ti", 0.6249, 0.4496, 0.6552], ["O", 0.3663, 0.9798, 0.9412], ["Sc", 0.2118, 0.0232, 0.0581], ["O", 0.963, 0.6709, 0.6361], ["O", 0.4089, 0.1923, 0.3225], ["Sc", 0.7953, 0.9924, 0.5171], ["Sc", 0.6591, 0.1821, 0.0141], ["O", 0.4326, 0.9261, 0.2551], ["O", 0.8864, 0.1228, 0.6328], ["O", 0.0665, 0.0641, 0.9463], ["Sc", 0.3785, 0.3324, 0.1294], ["Sc", 0.7004, 0.9505, 0.8394], ["O", 0.9455, 0.4089, 0.6158], ["Sc", 0.2932, 0.6461, 0.0941], ["O", 0.0297, 0.4645, 0.3569], ["O", 0.2403, 0.8383, 0.4824], ["Sc", 0.7764, 0.9395, 0.1302], ["O", 0.8715, 0.2912, 0.8696], ["O", 0.513, 0.3191, 0.5777], ["O", 0.5096, 0.4211, 0.2445], ["O", 0.7832, 0.7566, 0.1769], ["Sc", 0.2518, 0.8487, 0.2882], ["Sc", 0.9454, 0.6905, 0.0908], ["O", 0.6712, 0.9956, 0.6604], ["O", 0.7096, 0.2882, 0.6861], ["O", 0.6473, 0.7749, 0.7735], ["O", 0.1699, 0.6039, 0.5254], ["O", 0.8679, 0.5211, 0.1247], ["Sc", 0.0629, 0.0727, 0.5886], ["O", 0.6983, 0.5102, 0.5298], ["O", 0.4126, 0.7049, 0.9283], ["O", 0.4734, 0.0098, 0.5339], ["Sc", 0.8201, 0.475, 0.9349], ["Sc", 0.2814, 0.8215, 0.8292], ["O", 0.9999, 0.512, 0.8569], ["O", 0.7282, 0.525, 0.777], ["O", 0.1826, 0.034, 0.2428], ["O", 0.2879, 0.6527, 0.2808], ["O", 0.7973, 0.0546, 0.968], ["Sc", 0.8729, 0.4858, 0.4635], ["O", 0.3972, 0.5283, 0.4397], ["Sc", 0.4574, 0.8641, 0.0858], ["Sc", 0.7683, 0.1893, 0.2807], ["O", 0.4996, 0.2681, 0.9958], ["Sc", 0.6237, 0.6869, 0.9508], ["O", 0.2653, 0.8348, 0.0992], ["Sc", 0.3696, 0.5405, 0.833], ["O", 0.234, 0.4112, 0.7697], ["O", 0.2435, 0.3545, 0.2567], ["O", 0.8277, 0.6768, 0.9373], ["Sc", 0.9586, 0.3913, 0.2111], ["O", 0.0706, 0.8138, 0.3022], ["O", 0.0946, 0.2264, 0.6968], ["Sc", 0.5215, 0.0551, 0.3467], ["O", 0.1935, 0.9543, 0.7062], ["O", 0.0373, 0.1465, 0.4113], ["O", 0.8089, 0.9369, 0.3216], ["O", 0.6303, 0.8708, 0.0082], ["Ti", 0.9902, 0.9142, 0.9095], ["O", 0.651, 0.6187, 0.318], ["O", 0.4789, 0.5484, 0.689], ["Sc", 0.5702, 0.8427, 0.6049], ["O", 0.8954, 0.6638, 0.3965], ["O", 0.4785, 0.7451, 0.4537], ["Sc", 0.2117, 0.1931, 0.3603], ["O", 0.7705, 0.2976, 0.1022], ["O", 0.2453, 0.6489, 0.7509], ["O", 0.2454, 0.107, 0.5299], ["Ti", 0.478, 0.6376, 0.3259], ["O", 0.8033, 0.3699, 0.3266], ["O", 0.7204, 0.8162, 0.5039], ["Sc", 0.4435, 0.3514, 0.4159], ["O", 0.2553, 0.3407, 0.4997]]}, "structure_after_r2scan": {"lattice_angstrom": [[10.992, -0.124, 0.186], [-0.124, 10.894, -0.095], [0.186, -0.095, 10.779]], "sites_fractional": [["O", 0.1132, 0.5653, 0.0956], ["O", 0.3879, 0.8299, 0.6781], ["Sc", 0.6948, 0.4583, 0.2017], ["O", 0.6475, 0.5073, 0.0315], ["Sc", 0.5811, 0.1602, 0.6089], ["Ti", 0.4165, 0.1467, 0.8961], ["O", 0.086, 0.787, 0.8947], ["O", 0.3856, 0.1925, 0.7382], ["Ti", 0.7627, 0.7469, 0.3519], ["O", 0.6466, 0.0892, 0.1901], ["O", 0.2949, 0.1952, 0.0251], ["Ti", 0.3058, 0.958, 0.587], ["Sc", 0.0039, 0.9913, 0.3168], ["O", 0.0492, 0.317, 0.0731], ["O", 0.3227, 0.4756, 0.0074], ["Sc", 0.1404, 0.426, 0.9575], ["Sc", 0.2176, 0.5029, 0.3789], ["O", 0.9064, 0.1005, 0.1931], ["Sc", 0.3488, 0.6615, 0.5768], ["O", 0.5689, 0.081, 0.8745], ["Sc", 0.7954, 0.6927, 0.7372], ["Ti", 0.2472, 0.2747, 0.6653], ["Sc", 0.0799, 0.5476, 0.6954], ["Sc", 0.9309, 0.1847, 0.0189], ["O", 0.8681, 0.8788, 0.7866], ["Sc", 0.0469, 0.7549, 0.4784], ["O", 0.6846, 0.1232, 0.4404], ["O", 0.4808, 0.6935, 0.1437], ["Ti", 0.8741, 0.2757, 0.7023], ["O", 0.9279, 0.8564, 0.0568], ["O", 0.9767, 0.9224, 0.514], ["Ti", 0.6235, 0.453, 0.6447], ["O", 0.3499, 0.9813, 0.9329], ["Sc", 0.2098, 0.0337, 0.0586], ["O", 0.9507, 0.6519, 0.6252], ["O", 0.4041, 0.1756, 0.3453], ["Sc", 0.7994, 0.9865, 0.523], ["Sc", 0.6543, 0.1746, 0.0227], ["O", 0.4291, 0.9301, 0.2337], ["O", 0.8873, 0.1202, 0.6407], ["O", 0.06, 0.0568, 0.9577], ["Sc", 0.3893, 0.3397, 0.1143], ["Sc", 0.6969, 0.9459, 0.8395], ["O", 0.9545, 0.4045, 0.6226], ["Sc", 0.2879, 0.6477, 0.0957], ["O", 0.0433, 0.4732, 0.3654], ["O", 0.2391, 0.8523, 0.4794], ["Sc", 0.7752, 0.9429, 0.1365], ["O", 0.8719, 0.2948, 0.8716], ["O", 0.5273, 0.3271, 0.5536], ["O", 0.5304, 0.3787, 0.2367], ["O", 0.7399, 0.7657, 0.1799], ["Sc", 0.252, 0.8589, 0.2845], ["Sc", 0.9773, 0.669, 0.0202], ["O", 0.6674, 0.0025, 0.6606], ["O", 0.7094, 0.2895, 0.6767], ["O", 0.6389, 0.7816, 0.7607], ["O", 0.1752, 0.6139, 0.5283], ["O", 0.8678, 0.5352, 0.1126], ["Sc", 0.063, 0.0697, 0.601], ["O", 0.7122, 0.527, 0.533], ["O", 0.3812, 0.7142, 0.9305], ["O", 0.472, 0.0092, 0.5302], ["Sc", 0.8039, 0.4718, 0.9318], ["Sc", 0.2632, 0.8205, 0.8286], ["O", 0.0114, 0.5257, 0.8761], ["O", 0.7201, 0.5133, 0.7738], ["O", 0.1831, 0.0409, 0.2452], ["O", 0.2899, 0.6616, 0.2824], ["O", 0.7972, 0.0548, 0.9699], ["Sc", 0.8874, 0.4937, 0.4746], ["O", 0.4047, 0.535, 0.4286], ["Sc", 0.445, 0.8649, 0.0577], ["Sc", 0.7779, 0.1986, 0.284], ["O", 0.5079, 0.2708, 0.984], ["Sc", 0.6554, 0.6913, 0.0371], ["O", 0.2501, 0.8354, 0.0966], ["Sc", 0.3711, 0.5507, 0.8317], ["O", 0.2351, 0.4119, 0.778], ["O", 0.2726, 0.3569, 0.2676], ["O", 0.8157, 0.668, 0.9234], ["Sc", 0.9823, 0.4369, 0.2007], ["O", 0.074, 0.8213, 0.3066], ["O", 0.0997, 0.2223, 0.7112], ["Sc", 0.5204, 0.0472, 0.3398], ["O", 0.1826, 0.9508, 0.7103], ["O", 0.0408, 0.1418, 0.4234], ["O", 0.8167, 0.9246, 0.329], ["O", 0.6258, 0.8755, 0.0088], ["Ti", 0.9792, 0.9114, 0.9069], ["O", 0.6403, 0.6109, 0.3159], ["O", 0.4772, 0.5507, 0.6797], ["Sc", 0.5645, 0.8508, 0.6079], ["O", 0.8939, 0.6651, 0.3841], ["O", 0.4776, 0.7597, 0.45], ["Sc", 0.2144, 0.1936, 0.3697], ["O", 0.7738, 0.2901, 0.1059], ["O", 0.2441, 0.6464, 0.7476], ["O", 0.2439, 0.1124, 0.5423], ["Ti", 0.4765, 0.6538, 0.3219], ["O", 0.8231, 0.3806, 0.3247], ["O", 0.7193, 0.8101, 0.5104], ["Sc", 0.4392, 0.3508, 0.4007], ["O", 0.2552, 0.347, 0.509]]}, "run_times": ["r²SCAN and HSE06 on the channel's crystal in our DFT code (4 atoms): 11 s on 16 vCPUs (Intel Xeon).", "melt, quench and vibrations of the glass with PET-MAD, 6 runs (104 atoms): 1,713 to 5,032 s each on 4 vCPUs (AMD EPYC).", "r²SCAN relaxation of the glass in our DFT code, 6 runs (104 atoms): 136 to 363 s each on 16 vCPUs (AMD EPYC).", "levels of the glass in our DFT code, once with HSE06 and twice with dielectric-dependent PBE0, 6 runs (104 atoms): 237 to 515 s each on 16 vCPUs (AMD EPYC, Intel Xeon).", "melt and quench of the insulator on the channel with PET-MAD, 10 runs (294 atoms): 732 to 5,197 s each on 16 vCPUs (AMD EPYC, Intel Xeon).", "r²SCAN relaxation of the stack in our DFT code, 10 runs (384 atoms): 395 to 773 s each on 16 vCPUs (AMD EPYC, Intel Xeon)."]}